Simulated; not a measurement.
{"formula": "BiMgF5", "space_group": "Immm", "property": "electric field gradients and quadrupole couplings", "method": {"name": "r²SCAN", "program": "dft", "known_error": "In our tests on 74 crystals, 83 quadrupole couplings of various elements lay typically 10% from the measured ones, and within 25% four times in five, though small ones can be far off."}, "notes": ["The gradients are for atoms at rest. Vzz is the tensor's principal value of largest size. A coupling is the size of eQVzz/h, for the isotope's tabulated quadrupole moment Q (Stone, IAEA, INDC(NDS)-0833, 2021, and for Bi arXiv:2503.19488). A site's number counts its element's sites in the structure's order. The gradients are calculated with harder PAW data than usual, which can change the gradients at elements other than Bi by about a tenth.", "Spin–orbit coupling is left out, which can move the gradients at and beside Bi. In our tests it moved some heavy elements' by next to nothing, and Bi's in Bi₂Se₃ by over half.", "The remaining notes are on the crystal's structure and ground state.", "Without spin–orbit coupling, the gap in r²SCAN of a compound of Pb, Bi or Po can be far wider than the real one, as it is in PbTe and Bi₂Te₃.", "With spin–orbit coupling a gap in r²SCAN is usually too narrow, so it needn't be nearer the real one than the gap without."], "caution": "Some of these results are doubtful; see the notes after them.", "values": {"sites": {"Bi": {"Vzz_1e21_V_per_m2": -35.6, "asymmetry": 0.98, "isotope": "209Bi", "quadrupole_coupling_size_MHz": 363, "highest_NQR_line_MHz": 55.4}, "Mg": {"Vzz_1e21_V_per_m2": -1.13, "asymmetry": 0.99, "isotope": "25Mg", "quadrupole_coupling_size_MHz": 5.43, "highest_NQR_line_MHz": 1.44}, "F1": {"Vzz_1e21_V_per_m2": -5.0, "asymmetry": 0.62}, "F2": {"Vzz_1e21_V_per_m2": -5.94, "asymmetry": 0.74}, "F3": {"Vzz_1e21_V_per_m2": 7.2, "asymmetry": 0.26}}}, "structure": {"cell": {"a": 3.901, "b": 6.615, "c": 8.331}, "sites": [["Bi", "2a", 0, 0, 0], ["Mg", "2c", 0.5, 0.5, 0], ["F", "2d", 0.5, 0, 0.5], ["F", "4h", 0, 0.3028, 0.5], ["F", "4i", 0, 0, 0.2627]], "relaxed_in": "r²SCAN", "starting_structure": "a calculated one from the Alexandria database"}, "ground_state": {"method": "r²SCAN", "program": "dft", "energy_above_hull_meV_per_atom": 123, "magnetic_order": "none"}, "notes_on_the_results": {"notes": ["By Löwdin's projections, Bi's p orbital along the axis of Vzz holds 0.40 electrons, and the two across it 0.38 each on average. These counts move charge from anions to cations, so they compare only between sites with like neighbours, and to about 0.03 electron. In our tests an imbalance of under 0.2 electron followed the gradient poorly.", "Where the asymmetry is near 1, Vzz's sign and axis say little.", "The remaining notes are on the crystal's structure and ground state.", "Another structure of this formula, one from the Materials Project in space group C2/c, lies 62 meV per atom below the crystal."]}, "run_times": {"this_property": ["r²SCAN single point with electric field gradients (7 atoms, 360 k-points, 800 eV cutoff): 18 s on 4 vCPUs (Intel Xeon).", "r²SCAN single point (7 atoms, 360 k-points): 12 s on 4 vCPUs (Intel Xeon).", "Together these used 2.0 vCPU-minutes."]}}